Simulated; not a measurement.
{"formula": "HgF2", "space_group": "Fm-3m", "property": "relaxed structure and ground state", "method": {"name": "r²SCAN", "program": "VASP 6.6.1", "in_general": "The crystal is relaxed with density functional theory in VASP, a plane-wave PAW code, using r²SCAN, a meta-GGA functional, with spin. DFT starts from a learned potential's guess (PET-MAD or PET-OMat) where that lies near the starting structure, and from the starting structure too where the guess goes far. A few collinear magnetic orders are tried wherever a moment survives, and the relaxation keeps the starting symmetry unless such an order lowers it. All this is at 0 K, for perfectly ordered crystals, without zero-point energy, spin–orbit coupling, a Hubbard U or long-range dispersion forces. VASP gives the energies, forces and stresses, and our own optimiser moves the atoms and the cell, with the stress corrected for the finite cutoff."}, "values": {"volume_Å3_per_atom": 14.24, "density_g_per_cm3": 9.28, "formation_energy_eV_per_atom": -1.617, "cohesive_energy_eV_per_atom": 2.33, "band_gap_eV": 1.48, "least_direct_gap_eV": 1.48, "magnetic_order": "none"}, "structure": {"cell": {"a": 5.549}, "sites": [["Hg", "4a", 0, 0, 0], ["F", "8c", 0.25, 0.25, 0.25]], "relaxed_in": "r²SCAN", "starting_structure": "a measured one from the Crystallography Open Database", "before_relaxation": {"space_group": "Fm-3m", "cell": {"a": 5.54}, "sites": [["Hg", "4a", 0, 0, 0], ["F", "8c", 0.25, 0.25, 0.25]]}}, "measured": ["Measured at an unlisted temperature: a = 5.540 Å (Ebert and Woitinek, Zeitschrift für anorganische und allgemeine Chemie, 1933; COD 1010580). Cells that old were often given in kX units, and so may be 0.2% too short. The relaxed volume is 0.5% larger."], "notes_on_the_results": {"notes": ["Relaxed HgF₂: space group Fm-3m, 3 atoms in the primitive cell, 14.24 Å³ per atom, 9.28 g/cm³", "Neighbours: Hg has 8 F at 2.40 Å [HgF₈ cube]. F has 4 Hg at 2.40 Å. The shortest Hg–Hg distance is 3.92 Å.", "Formation energy: −1.617 eV per atom, from solid Hg (space group R-3m) and F₂ molecules.", "Cohesive energy: 2.33 eV per atom, from free atoms. The elements' own are Hg 0.45, F 0.84.", "Magnetism: no moments survive from a start with parallel spins.", "Band gap (r²SCAN): 1.48 eV, direct, at Γ."]}, "run_times": {"this_calculation": ["VASP, r²SCAN single point (3 atoms, 5×5×5 k-mesh, spin-polarised, light settings): 20 s on 4 vCPUs (Intel Xeon).", "The learned potential PET-OMat, finite-difference Hessian to precondition DFT's relaxation, 2 runs (3 atoms): 14 to 15 s each on 4 vCPUs (Intel Xeon).", "VASP, r²SCAN relaxation, 2 runs (3 atoms): 17 s (432 k-points, 1 step) and 31 s (5×5×5 k-mesh, 2 steps) on 4 vCPUs (Intel Xeon).", "VASP, r²SCAN single point with band energies (3 atoms, 6×6×6 k-mesh, bands at 70 k-points): 28 s on 4 vCPUs (Intel Xeon).", "Together these used 8.3 vCPU-minutes."]}}